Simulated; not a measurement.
{"series": "The residual resistivity of Al3Sc (L12) with N between the sites", "what_changes": "their number", "about": "These values are gathered from the members' own records, and the series may have further members that aren't given here. A pair of members is compared in the methods that have both. The methods disagree on it if two put it in opposite orders, each by more than any stated margin, and it's otherwise too close to tell if one is within that margin. Signs are counted likewise. A percentage is null where the mean size is within the margin. Agreement between methods doesn't show that they're right.", "quantities": [{"quantity": "the residual resistivity, in µΩ·cm", "methods_and_checks": ["The Kubo–Greenwood formula on plane-wave DFT in VASP, with our own extrapolation from an added scattering rate η to none, in three random supercells of about 200 sites, with their atoms at rest after relaxations by a learned potential and then PBEsol. That potential alone chose the place between the sites. The cells' scatter leaves a value unsure by several per cent or more, in all the methods alike, so close members' order is unsure. We didn't calculate whether a crystal would hold so much disorder. We compared about 680 of our results with about 3 defects for each 100 sites, in PBEsol, with the dilute limit by another method and program, which they needn't match exactly. In hosts with ample carriers, about 530 defects with no spin gave a median of 0.99 times that limit, with four fifths between 0.78 and 1.22 times, and all between 0.3 and 2.5. Another 70 weak scatterers, whose limit is under 5 µΩ·cm, gave 0.8 to 2.3 times, and 34 that were run with spin 0.2 to 1.9. In semimetals and other hosts with few carriers, 46 gave 0.1 to 3.3 times. That leaves out the cases that we call unresolved and ten whose guests lay in another place, and no larger amount was compared. The functionals share these errors, so their spread is no bound on them. This method narrowly passed its lab check on crystals. r²SCAN (or PBEsol, for three with moments) was off by a factor of 1.32 on average, where our limit for passing is 1.35, against the measured residual resistivities of 21 crystals with 2 to 26% of vacancies or solutes. It gave 0.6 to 1.3 times the measured value, but 3.5 times for one nitride whose perfect crystal is unstable. It put in the right order all ten pairs that differ only in amount, and whose measured values differ by over 20%. None had interstitials or exchanged atoms, and none was of NiAl, TiN, Ru, Mo, Rh or Ir."], "members": [{"member": "2.9 for each 100 of all its sites", "note": "In r²SCAN, PBEsol and LDA the cells differ so much that the value is over 15% unsure.", "r²SCAN": 43.7, "PBEsol": 42.8, "LDA": 42.7}, {"member": "5.8 for each 100 of all its sites", "r²SCAN": 75.1, "PBEsol": 73.4, "LDA": 73.5}, {"member": "12.0 for each 100 of all its sites", "r²SCAN": 106.0, "PBEsol": 103.0, "LDA": 102.0}], "agreement": {"margin": 2.0, "all methods": {"on_each_member's_sign": {"agree": 3, "disagree": 0}, "on_each_pair's_order": {"agree": 3, "disagree": 0}}, "PBEsol against r²SCAN": {"on_each_member's_sign": {"agree": 3, "disagree": 0}, "on_each_pair's_order": {"agree": 3, "disagree": 0}, "mean_difference": -1.87, "mean_absolute_difference_as_percent_of_the_mean_size": 2.5, "mean_absolute_difference_in_changes_between_members_as_percent_of_their_mean_size": 3.4}, "LDA against r²SCAN": {"on_each_member's_sign": {"agree": 3, "disagree": 0}, "on_each_pair's_order": {"agree": 3, "disagree": 0}, "mean_difference": -2.2, "mean_absolute_difference_as_percent_of_the_mean_size": 2.9, "mean_absolute_difference_in_changes_between_members_as_percent_of_their_mean_size": 4.8}}}]}